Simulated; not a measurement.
{"formula": "MgCdZn2Te4", "space_group": "I-42m", "property": "point defect", "of": {"defect": "Zn on Mg's site"}, "method": {"name": "HSE06 supercell at one k-point, with the atoms held where r²SCAN+rVV10 left them after a search in PBEsol, and corrected for its size", "program": "VASP 6.6.1, with our DFT code for the band gap and the permittivities, and pydefect 0.10.1 for the correction"}, "notes": ["Charges from +2 to −2 were calculated, in a supercell of 48 atoms whose images lie 11.7 Å apart. There, at one mean-value k-point, away from Γ, VASP relaxed 16 defect structures with PBEsol, and then, with r²SCAN+rVV10, the best at each charge that the defect held. A relaxation stops, often at its first step in the second functional, once it is predicted to gain under 4 meV more in the first or 8 meV in the second, and that gain is counted. One that runs out of steps may have up to 50 meV left. The size correction (after Kumagai and Oba) uses a static permittivity of 9.5 to 9.6 by axis.", "An electron that might trap itself beside it wasn't sought. Only the nearest neighbours are listed, so longer bonds may be left out.", "The remaining notes are on the crystal's structure and ground state.", "The gap in r²SCAN+rVV10 is typically 20 to 30% too narrow, by our tests.", "With spin–orbit coupling a gap in r²SCAN+rVV10 is usually too narrow, so it needn't be nearer the real one than the gap without."], "values": {"host_band_gap_eV": 2.24, "stable_charges": [0], "transition_levels": []}, "structure": {"cell": {"a": 6.249, "c": 12.684}, "sites": [["Mg", "2a", 0, 0, 0], ["Cd", "2b", 0, 0, 0.5], ["Zn", "4d", 0, 0.5, 0.25], ["Te", "8i", 0.2469, 0.2469, 0.134]], "relaxed_in": "r²SCAN+rVV10", "starting_structure": "a calculated one from the Alexandria database"}, "ground_state": {"method": "r²SCAN+rVV10", "program": "our DFT code", "energy_above_hull_meV_per_atom": 17, "magnetic_order": "none"}, "notes_on_the_results": {"notes": ["VASP then ran HSE06 on one of the defect's structures and on the perfect cell, with the atoms held. Those are the states that were stable in r²SCAN or might become so, and the hybrid hasn't tested any other charge. The valence-band top is the perfect cell's highest level, moved by r²SCAN's step from its k-point to the true top, and the gap of 2.2 eV is HSE06's by our DFT code. These values leave out spin–orbit coupling, which narrows the ground state's gap by 0.27 eV.", "The defect is neutral at every Fermi level, with no level found in the gap. No positive state was found to be stable in the gap. No negative state was found to be stable in the gap.", "Counting from the valence-band top, the study from r²SCAN+rVV10's energies, in the same gap, has no level in the gap.", "At a charge of 0, it has 4 Te at 2.64 Å, where Mg had 4 Te at 2.77 Å."], "on_the_method": {"known_error": "This sort of defect wasn't checked systematically, but donors' levels deeper than 0.1 eV were 0.3 eV from measured ones on average, and anion vacancies' 0.5 eV."}}, "run_times": {"this_property": ["Our DFT code, r²SCAN single point, 2 runs (8 atoms): 4 s (36 k-points) and 11 s (147 k-points) on 4 vCPUs.", "Our DFT code, r²SCAN single point with band energies, 2 runs (8 atoms, 36 k-points): 6 s (bands at 17 k-points) and 15 s (bands at 39 k-points) on 4 vCPUs (AMD EPYC).", "Our DFT code, HSE06 single point with band energies (8 atoms, 75 k-points, bands at 3 k-points): 95 s on 16 vCPUs (AMD EPYC).", "Our DFT code, r²SCAN single point with band energies (8 atoms, 75 k-points, bands at 4 k-points): 10 s on 4 vCPUs (AMD EPYC).", "Our DFT code, r²SCAN DFPT Γ-point phonons, permittivity and Born charges with their ground state (8 atoms, 75 k-points, 6×6×6 k-mesh for the density and further k-points of its own for the field's response): 44 s on 16 vCPUs (AMD EPYC).", "pydefect, finite-size charge corrections, 14 runs: 2 to 3 s each on 4 vCPUs (AMD EPYC), summing to 29 s.", "Its runs, timed or not, include those on the perfect crystal, and the semilocal search for the defect's structures."]}}